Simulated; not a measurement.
{"formula": "LaCu4", "space_group": "I4/mmm", "property": "relaxed structure and formation energy", "method": {"name": "r²SCAN", "program": "dft", "known_error": "On alloys and other crystals with few anions or none in our tests, it missed measured formation enthalpies by 0.05 eV per atom and volumes by 1.5% on average. Its competing phases and elements may have used any of our builds. Put on one zero, their energies agreed within 0.13 meV per atom in nine of ten, but about one magnetic run in fifty ended in another state."}, "notes": ["A learned potential took the relaxation's first steps, and DFT finished it. No distortion of lower symmetry was looked for, except any that an order of spins or orbitals brings, so the crystal may be unstable against one.", "The hull is built from a list of measured and predicted phases of these elements, in the same method. Most of those were relaxed by a learned potential and then loosely by DFT, which in a few left the potential's cell as it was.", "In our tests the cohesive energies of 22 transition metals missed by 0.4 eV per atom on average, and a compound carries its elements' errors in proportion.", "The states at the Fermi level are averaged over about 0.1 eV.", "A label such as Cu1 counts that element's sites, in the structure's order.", "The formation energy is relative to double hcp La and fcc Cu."], "values": {"formation_energy_eV_per_atom": -0.096, "energy_above_hull_meV_per_atom": 53, "cohesive_energy_eV_per_atom": 4.0, "band_gap_eV": 0.0, "states_at_fermi_level_per_eV_per_atom": 0.5, "unenhanced_sommerfeld_coefficient_mJ_per_K2_per_mol_of_atoms": 1.19, "density_g_per_cm3": 7.68, "volume_Å3_per_atom": 17.01, "magnetic_order": "none", "dimensions_of_bonding": 3, "is_polar": false, "nearest_neighbours_Å": {"Cu–Cu": 2.41, "La–Cu": 3.18}, "neighbours": {"La": "16 Cu (8 at 3.18 and 8 at 3.22 Å)", "Cu1": "8 Cu (4 at 2.43 and 4 at 2.94 Å) and 4 La at 3.22 Å [distorted cuboctahedron]", "Cu2": "5 Cu (1 at 2.41 and 4 at 2.43 Å) and 4 La at 3.18 Å"}, "lowest_mixture_of_other_formulas": [{"formula": "LaCu5", "space_group": "P6/mmm", "share_of_atoms": 0.8, "formation_energy_eV_per_atom": -0.137, "structure_is_from": "the Materials Project"}, {"formula": "LaCu2", "space_group": "P6/mmm", "share_of_atoms": 0.2, "formation_energy_eV_per_atom": -0.195, "structure_is_from": "the Materials Project"}], "energy_above_that_mixture_meV_per_atom": 53}, "measured": ["Measured on LaCu4 (I-4m2): volume 16.92 Å³/atom (diffraction)."], "structure": {"cell": {"a": 4.159, "c": 9.834}, "sites": [["La", "2a", 0, 0, 0], ["Cu", "4d", 0, 0.5, 0.25], ["Cu", "4e", 0, 0, 0.3773]], "relaxed_in": "r²SCAN", "before_relaxation": {"source": "a calculated one from the Alexandria database", "space_group": "I4/mmm", "cell": {"a": 4.252, "c": 9.683}, "sites": [["La", "2a", 0, 0, 0], ["Cu", "4d", 0, 0.5, 0.25], ["Cu", "4e", 0, 0, 0.3759]]}}, "notes_on_the_results": {"notes": ["Another structure of this formula, a measured one (COD 1524922) in space group I-4m2, lies 45 meV per atom below the crystal. That structure has a formation energy of −0.141 eV per atom and 16.6 Å³ per atom, and is listed with 45 atoms in its primitive cell. On its own mesh of k-points, that structure's gap is zero in r²SCAN.", "No lower state came from starting with parallel or opposed spins."]}, "run_times": {"relaxation_and_ground_state": ["The learned potential PET-MAD, first guess at the structure, which DFT may not use (5 atoms): 8 s on 4 vCPUs (AMD EPYC).", "r²SCAN single point, 11 runs: from 6 s (5 atoms, 400 k-points, light settings) to 30 s (10 atoms, 216 k-points, spin-polarised, light settings) on 4 vCPUs (Intel Xeon), summing to 2.2 min.", "r²SCAN single point (10 atoms, 256 k-points, spin-polarised, light settings): 8 s on 16 vCPUs (AMD EPYC).", "r²SCAN relaxation, 2 runs (5 atoms): 22 s (512 k-points, 7 steps) and 24 s (1,125 k-points, 5 steps) on 4 vCPUs (Intel Xeon).", "r²SCAN single point with band energies (5 atoms, 512 k-points, bands at 284 k-points): 16 s on 4 vCPUs (Intel Xeon).", "Together these used 16 vCPU-minutes."]}}